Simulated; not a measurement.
{"formula": "HoN", "space_group": "Fm-3m", "property": "the band gap in the modified Becke–Johnson potential, a semilocal stand-in for a hybrid", "method": {"name": "the mBJ potential, starting from the crystal as relaxed in r²SCAN", "program": "VASP 6.6.1", "run_in": "mBJ", "in_general": "Tran and Blaha's potential (2009) is made for gaps. It is self-consistent on the ground state's structure and magnetic order, without spin–orbit coupling. In our tests against measured gaps, it erred by 0.2 eV without bias for 29 common s–p semiconductors, where r²SCAN was 0.55 too low. mBJ averaged 0.7 too low for wide-gap insulators, 0.4 for empty d shells and 1.3 for copper(I). Open d shells can be far off. VASP gives the potential and its levels, and our own scripts find the band edges.", "caveats": ["The authors of mBJ fitted its two parameters to the measured band gaps of 23 solids, and this crystal may have been among them.", "Our PAW files hold the 4f electrons of Ho in the core, as those of a trivalent ion, so its 4f moments and levels are left out unless a method treats that shell by name."]}, "structure": {"cell": {"a": 4.85}, "sites": [["Ho", "4a", 0, 0, 0], ["N", "4b", 0.5, 0.5, 0.5]], "relaxed_in": "r²SCAN", "starting_structure": "a measured one from the Crystallography Open Database"}, "values": {"band_gap_in_mBJ_in_eV": 1.37, "excess_of_the_least_direct_gap_over_the_band_gap_in_mBJ_in_eV": 0.29}, "notes_on_the_results": {"notes": ["Band gap in mBJ, by VASP, on the structure that r²SCAN gave: 1.37 eV, indirect, from Γ to X. The least direct gap is 1.66 eV, at X.", "The potential's strength c, which follows from the cell's mean of |∇ρ|/ρ, is 1.33. Becke and Johnson's own potential has c = 1.", "Band gap in r²SCAN itself, by our DFT code in the ground state: 0.41 eV, indirect, from Γ to X."]}, "run_times": {"this_calculation": ["VASP, mBJ ground state and band-edge search (2 atoms, 9×9×9 k-mesh): 21 s on 16 vCPUs (Intel Xeon)."]}}